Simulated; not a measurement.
{"fragment": "Si2H6", "formula": "Si2H6", "covered_by": "Co*, 6 in the cell, or 5.4 a nm²", "face": "CoSi₂(111)", "about": "Part of a network of reactions for the thermal atomic layer deposition of CoSi2 on itself. The slab was cut from the crystal at rev-vdW-DF2's lattice (a = 5.349 Å), and is 10.7 Å thick, with its lowest 50% of atoms held and Si outermost. In rev-vdW-DF2 it had the lowest surface energy of 18 endings of 9 low-index faces that aren't polar, each in its smallest cell, at chemical potentials midway between those of the film's equilibria with its two neighbouring solids. In rev-vdW-DF2's tests of this slab with Cl, CO and an adatom, a finer k-mesh than the energies' moved an energy of adsorption by up to 0.02 eV (1.6%), a wider cell (where the site was the same) by 0.01 eV (1.2%), and more held layers by 0.09 eV (7.5%), where the percentages are of those energies' mean size.", "method": "Plane-wave PAW DFT in our DFT code. rev-vdW-DF2 made the structures and vibrations, from starts that learned potentials proposed, and r²SCAN+rVV10, optB88-vdW and RPBE are single points on those structures. optB88-vdW is close kin to rev-vdW-DF2, so their agreement shows little. RPBE has no dispersion, so it binds large fragments too weakly, to the slab and to each other. A star marks what is adsorbed. Energies are electronic, with no zero-point energy unless they say so. PET-MAD ran with D3 dispersion. The slab is Co36Si72, with its lowest 54 atoms held, in a cell of 1.12 nm² by 27.5 Å, with a dipole correction. Its k-mesh is 2×2 shifted for structures and 3×3 shifted for energies, which are extrapolated from a Gaussian smearing of 0.2 eV. Each energy had a search for lower electronic states. rev-vdW-DF2's also tested for a magnet, and the other methods have spin only where it found one. But r²SCAN+rVV10, which favours magnets, was tried with spin on this layer in any case. In a bond or a structure the slab's atoms are marked (s) and the layer's (l), and z is from the slab's highest atom under the layer alone. Atoms count as bonded within 1.22 times the sum of their covalent radii plus 0.1 Å, and hollows of different stacking aren't told apart. The layer serves as the surface. Its atoms stay near their places in the lowest arrangement found in which all touch the slab, and none of the slab's moves by over about 1.8 Å. Each energy is taken against that layer alone. Whatever the equation names is added to the whole layer. Whether such a layer would form, or last at a process's temperature, isn't tested here.", "the_layer_alone_in_rev-vdW-DF2": {"copies_by_their_bonds": {"Co to 3 Co and 4 Si": 6}}, "known_errors": ["Against 9 binding energies of H, O and small molecules on Ru, Rh and Ir, derived from measurements, the mean absolute error was 0.33 eV (29% of the mean size) in rev-vdW-DF2, 0.49 (43%) in r²SCAN+rVV10, 0.33 (29%) in optB88-vdW and 0.29 (25%) in RPBE. In rev-vdW-DF2, all of them were too strong. RPBE's error is mostly that of NH₃ and two alkanes, which it binds too weakly or not at all. In rev-vdW-DF2, 7 differences between them of over 0.2 eV (0.61 on average) were 25% off, and 100% had the right sign. So rev-vdW-DF2 missed our pass mark (0.2 eV and 25%, with differences under 50% off and 85% right in sign). Trends between faces are barely tested. No measured case had a halogen, a precursor or a large ligand, or was on Mo or a compound.", "That check is of clean faces. Among spectators only two values were checked, water's binding among O on Ru and CO's barrier to burning among O on Rh (with 0.44 of a layer, against the measured 0.5), and the mean absolute error was 0.18 eV (20% of the mean size) in rev-vdW-DF2, 0.33 (37%) in r²SCAN+rVV10, 0.18 (21%) in optB88-vdW and 0.27 (30%) in RPBE. These are too few for a pass.", "A lower arrangement may exist. A fragment that is no step's reactant has seldom had such a start.", "Of 161 random states and tops on covered faces, a search twice as long from another seed found one lower by over 0.1 eV for 29 (18%), by 1.12 eV at most, and only a higher one for 25. It found one for 1 of the 2 that had none.", "In 14 random cases with no spin in the narrower cells, VASP's r²SCAN+rVV10 gave the saddles' heights over their two ends within 0.008 eV of this program's on average (1.0% of their mean size), and 0.04 eV at worst."], "search": "The learned potential PET-MAD relaxed 40 starts, and then 16 changes to the lowest. The starts brought the free molecule down onto the layer, and as that could bond its centre to the surface, 24 more were docked. Another learned potential relaxed the lowest again, with more starts. DFT relaxed 3 of the proposed structures.", "run_times": ["a search for a fragment's layers with the learned potential PET-MAD (134 atoms): 1,951 s on 16 vCPUs (AMD EPYC).", "anneals by molecular dynamics, and relaxations with a learned potential, and not DFT (114 atoms): 98 s on one shared H100.", "relaxations with a learned potential, and not DFT, 2 runs (114 to 122 atoms): 1 to 14 s each on one shared H100.", "rev-vdW-DF2 relaxation of a slab in our DFT code, 7 runs (114 to 122 atoms): 121 to 527 s each on 16 vCPUs (AMD EPYC, Intel Xeon).", "rev-vdW-DF2 single point on a slab in our DFT code, with a search for lower electronic states, 2 runs (114 atoms): 68 to 420 s each on 16 vCPUs (AMD EPYC, Intel Xeon).", "a search for a fragment's poses with the learned potential PET-MAD (122 atoms): 1,154 s on 16 vCPUs (Intel Xeon).", "r²SCAN+rVV10 single point on a slab in our DFT code, with a search for lower electronic states (114 atoms): 173 s on 16 vCPUs (AMD EPYC).", "optB88-vdW single point on a slab in our DFT code, with a search for lower electronic states (114 atoms): 67 s on 16 vCPUs (AMD EPYC).", "RPBE single point on a slab in our DFT code, with a search for lower electronic states (114 atoms): 55 s on 16 vCPUs (AMD EPYC).", "r²SCAN+rVV10 single point on a slab in our DFT code, with a search for lower electronic states (114 atoms): 503 s on 32 vCPUs (Intel Xeon)."]}